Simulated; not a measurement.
{"formula": "Y4AuGa3", "space_group": "Pmm2", "property": "relaxed structure and formation energy", "method": {"name": "r²SCAN", "program": "our DFT code", "known_error": "On alloys and other crystals with few anions or none in our tests, it missed measured formation enthalpies by 0.05 eV per atom and volumes by 1.5% on average. Its competing phases and elements may have used any of our builds. Put on one zero, their energies agreed within 0.13 meV per atom in nine of ten, but about one magnetic run in fifty ended in another state."}, "notes": ["A learned potential took the relaxation's first steps, and DFT finished it. No distortion of lower symmetry was looked for, except any that an order of spins or orbitals brings, so the crystal may be unstable against one.", "The values with spin–orbit coupling rest on a further run, with no atom moved. All the others leave it out. In our tests on six compounds, our DFT code and VASP differed by 0.01 eV per atom on average in the coupling's effect on the formation energy.", "The hull is built from a list of measured and predicted phases of these elements, in the same method. Most of those were relaxed by a learned potential and then loosely by DFT, which in a few left the potential's cell as it was.", "In our tests the cohesive energies of 22 transition metals missed by 0.4 eV per atom on average, and a compound carries its elements' errors in proportion.", "The states at the Fermi level are averaged over about 0.1 eV.", "A label such as Y1 counts that element's sites, in the structure's order.", "The formation energy is relative to hcp Y (ferromagnetic in r²SCAN, unlike the real metal; the moments lower that metal by about 40 meV per Y atom), fcc Au and α-Ga.", "Our list of phases has no other structure of this formula, so none was compared."], "values": {"formation_energy_eV_per_atom": -0.78, "energy_above_hull_meV_per_atom": 33, "cohesive_energy_eV_per_atom": 4.33, "band_gap_eV": 0.0, "states_at_fermi_level_per_eV_per_atom": 0.58, "unenhanced_sommerfeld_coefficient_mJ_per_K2_per_mol_of_atoms": 1.36, "density_g_per_cm3": 6.59, "volume_Å3_per_atom": 24.01, "magnetic_order": "none", "formation_energy_with_spin_orbit_eV_per_atom": -0.792, "band_gap_with_spin_orbit_eV": 0.0, "states_at_fermi_level_with_spin_orbit_per_eV_per_atom": 0.59, "dimensions_of_bonding": 3, "is_polar": true, "nearest_neighbours_Å": {"Ga–Ga": 2.62, "Au–Ga": 2.78, "Y–Ga": 3.01, "Y–Au": 3.02}, "neighbours": {"Y1": "1 Au at 3.04 Å, 6 Ga (4 at 3.05 and 2 at 3.14 Å) and 6 Y (2 at 3.72 and 4 at 3.82 Å)", "Y2": "7 Ga (5 at 3.04 and 2 at 3.13 Å) and 6 Y (2 at 3.72 and 4 at 3.83 Å)", "Y3": "5 Ga (4 at 3.01 and 1 at 3.18 Å), 2 Au at 3.22 Å and 6 Y (2 at 3.70 and 4 at 3.83 Å)", "Y4": "4 Au at 3.02 Å, 3 Ga (1 at 3.18 and 2 at 3.23 Å) and 6 Y (2 at 3.70 and 4 at 3.82 Å)", "Au": "2 Ga at 2.78 Å and 7 Y (4 at 3.02, 1 at 3.04 and 2 at 3.22 Å)", "Ga1": "2 Au at 2.78 Å and 7 Y (4 at 3.01, 1 at 3.04 and 2 at 3.23 Å)", "Ga2 and Ga3": "2 Ga at 2.62 Å (105° apart) and 7 Y at 3.04 to 3.18 Å"}, "lowest_mixture_of_other_formulas": [{"formula": "YGa", "space_group": "Cmcm", "share_of_atoms": 0.75, "formation_energy_eV_per_atom": -0.764, "structure_is_from": "the Materials Project"}, {"formula": "YAu", "space_group": "Cmcm", "share_of_atoms": 0.25, "formation_energy_eV_per_atom": -0.957, "structure_is_from": "the Materials Project"}], "energy_above_that_mixture_meV_per_atom": 33}, "structure": {"cell": {"a": 4.19, "b": 4.165, "c": 11.004}, "sites": [["Y", "1a", 0, 0, 0], ["Y", "1b", 0, 0.5, 0.2799], ["Y", "1c", 0.5, 0, 0.5016], ["Y", "1d", 0.5, 0.5, 0.7796], ["Au", "1a", 0, 0, 0.7237], ["Ga", "1b", 0, 0.5, 0.5558], ["Ga", "1c", 0.5, 0, 0.213], ["Ga", "1d", 0.5, 0.5, 0.0686]], "relaxed_in": "r²SCAN", "before_relaxation": {"source": "a calculated one from the Alexandria database", "space_group": "Pmm2", "cell": {"a": 4.108, "b": 4.252, "c": 11.094}, "sites": [["Y", "1a", 0, 0, 0], ["Y", "1b", 0, 0.5, 0.2848], ["Y", "1c", 0.5, 0, 0.5027], ["Y", "1d", 0.5, 0.5, 0.7833], ["Au", "1a", 0, 0, 0.7241], ["Ga", "1b", 0, 0.5, 0.5582], ["Ga", "1c", 0.5, 0, 0.2165], ["Ga", "1d", 0.5, 0.5, 0.0688]]}}, "notes_on_the_results": {"notes": ["No lower state came from starting with parallel or opposed spins."]}, "run_times": {"relaxation_and_ground_state": ["The learned potential PET-MAD, first guess at the structure, which DFT may not use (8 atoms): 22 s on 4 vCPUs (Intel Xeon).", "Our DFT code, r²SCAN single point, 10 runs (8 atoms): from 11 s (196 k-points, light settings) to 68 s (196 k-points, spin-polarised, light settings) on 4 vCPUs (AMD EPYC), summing to 6.1 min.", "Our DFT code, r²SCAN single point, 2 runs (16 atoms, 108 k-points, spin-polarised, light settings): 22 to 33 s each on 16 vCPUs (AMD EPYC).", "Our DFT code, r²SCAN relaxation (8 atoms, 196 k-points, 5 steps): 11 s on 16 vCPUs (AMD EPYC).", "Our DFT code, r²SCAN single point with band energies (8 atoms, 240 k-points, bands at 203 k-points): 12 s on 16 vCPUs (AMD EPYC).", "Our DFT code, r²SCAN single point with density of states (8 atoms, 147 k-points, 1,176-point k-mesh for the density of states): 13 s on 16 vCPUs (AMD EPYC).", "Our DFT code, r²SCAN+SOC single point with density of states (8 atoms, 147 k-points, 1,176-point k-mesh for the density of states): 43 s on 16 vCPUs (AMD EPYC).", "Together these used 62 vCPU-minutes."]}}